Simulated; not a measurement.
{"material": "amorphous SiO₂/largely crystalline HfO₂ with an oxide layer of 50% Nb and 50% Ta", "family": "dipole layers between amorphous silica and largely crystalline hafnia", "design": {"dopant": "Nb", "codopant": "Ta", "share": 50}, "added_cations_1e14_per_cm2": {"Nb": 3.63, "Ta": 3.63}, "method": "Learned potentials made this structure. NEP89 quenched the two films, and PET-MAD relaxed them, and then, with every mass set to 25 u, melted the middle of the stack at 5000 K, held it at 3200 K for 4.5 ps, cooled it to 1400 K in 9 ps and then to 100 K, and relaxed it. r²SCAN at 500 eV (PAW, Γ point, dipole correction) then relaxed it for up to 12 steps, towards 0.12 eV/Å. Atoms tagged 0 stayed where the potentials put them, and those tagged 2 moved as one body. The undoped stacks' and crystalline oxides' values were calculated beforehand in the DFT code, with the same PAW files. A threshold shift is the vacuum step of a blank, which is the same stack with a layer of HfO₂, less this stack's.", "check_against_measurements": "This method missed its check: for six elements, differences between mean shifts were 0.32 V off, where 0.25 was allowed and predicting no change gives 0.44. That supports a large change's direction, and not its size. The other quantities are unchecked. No measured shift was compared for Nb.", "limits": "There is no silicon channel, gate metal or fixed charge, and the layer was put at the interface by hand. The potentials have no explicit long-range electrostatics. PET-MAD's energies favour large dipoles more than r²SCAN's do, so it probably exaggerates differences between layers. The slab's free faces can set its gap. The melt's height is fixed by an assumed volume for each oxide, which the added thickness mostly repeats.", "note": "This is one small glass. Its step scatters from glass to glass by 0.6 to 1.2 V, depending on the layer, so only the mean of many is a prediction. A state's shares are as the DFT code divides it among the atoms, and another division would give other shares.", "zero_of_the_shifts": "The blank only adds HfO₂ to HfO₂, which should shift nothing, yet its vacuum step lies 0.26 ± 0.05 V from that of the stack with no layer, for an unknown cause. So the zero of these shifts is unsure by about that much, and those from the blank were mostly more negative than the measured ones. This layer's mean shift is negative from the blank and positive from the stack with no layer, so the calculation doesn't show which way it moves a threshold.", "threshold_shift_of_all_cells_V": {"mean": -0.201, "standard_error": 0.067, "cells": 128, "mean_from_the_stack_with_no_layer": 0.063}, "r2SCAN": {"vacuum_step_hafnia_less_silica_eV": -1.54, "slab_gap_eV": 3.636, "highest_filled_state_shares": {"O": 0.96, "Si": 0.0, "Hf": 0.03, "Ta": 0.01, "Nb": 0.01}, "lowest_empty_state_shares": {"O": 0.31, "Si": 0.0, "Hf": 0.07, "Ta": 0.02, "Nb": 0.59}, "threshold_shift_V": 0.533, "largest_force_left_eV_per_angstrom": 0.095, "dopants": {"Nb": {"effective_coordination_number": 4.54, "oxygen_bond_angstrom": 1.925, "share_of_its_oxygens_on_Si": 0.22, "share_of_its_oxygens_on_Hf": 0.61}, "Ta": {"effective_coordination_number": 4.83, "oxygen_bond_angstrom": 1.93, "share_of_its_oxygens_on_Si": 0.11, "share_of_its_oxygens_on_Hf": 0.72}}, "Si_O_Si_bridges": 44, "oxygens_on_one_Si": 8, "O_O_bonds": 0}, "structure_from_the_learned_potentials": {"cell_angstrom": [10.5, 10.5, 30.0], "elements": "O Si O Si O O O O O O Si O Si O O O O Si O Si O O O Si O O Si O O O O Si Si Si O O Si O Si O O O O O O O Si Si Si O Si O Si Si O Si O O O O Si O Si Si O O O O O O Si O O Hf O O Hf Hf Hf Hf O Hf O O Hf O Hf Hf Hf Hf O Hf O O O Hf O O Hf Hf O O O O O O O O O O O Hf Hf O O O O O Hf O Hf Hf O Hf Hf O O O Hf O O O O O O O Hf O O O O O O O O Ta Ta O O O Ta O O O O O O O O Nb Nb O Ta O O Nb O O Nb O O O", "tags": "0111001110100100101001000110011000001110001100011101000001111011111110112112122221121222211112211221122221221212112122212112111222211211111212111111111111111111111111111111", "positions_angstrom": [[3.092, 1.121, 7.739], [0.775, 9.271, 10.663], [5.348, 5.776, 9.882], [6.848, 8.943, 11.276], [2.183, 6.984, 5.948], [3.866, 6.94, 7.988], [1.916, 2.056, 9.929], [10.313, 8.069, 10.133], [3.089, 1.649, 12.388], [9.058, 6.115, 8.657], [4.21, 1.599, 13.579], [5.565, 9.463, 7.581], [1.804, 0.98, 8.704], [0.392, 5.486, 10.419], [3.583, 2.873, 5.925], [0.832, 9.074, 6.586], [9.391, 1.662, 10.088], [8.568, 6.41, 7.147], [1.657, 10.046, 9.541], [7.041, 9.083, 8.142], [3.903, 4.361, 8.222], [1.8, 8.732, 11.792], [1.005, 6.893, 8.259], [4.42, 4.039, 6.708], [9.868, 6.897, 6.257], [5.739, 7.81, 11.501], [6.754, 1.382, 11.87], [9.535, 0.22, 5.578], [8.294, 2.97, 8.208], [0.451, 2.036, 12.196], [5.678, 1.967, 12.936], [8.001, 0.454, 6.111], [0.483, 0.132, 6.313], [3.167, 1.306, 6.134], [6.786, 10.088, 5.373], [8.024, 4.979, 6.524], [1.757, 5.439, 11.291], [6.841, 5.369, 11.874], [8.314, 4.808, 12.126], [7.524, 7.674, 7.388], [7.779, 2.079, 5.932], [0.487, 0.898, 7.76], [7.265, 8.899, 9.715], [0.249, 8.242, 13.987], [7.997, 10.326, 7.64], [5.934, 3.531, 6.914], [3.774, 6.914, 6.344], [8.263, 2.784, 9.821], [1.91, 2.38, 11.54], [4.232, 0.084, 14.214], [7.532, 3.424, 6.856], [4.425, 5.882, 12.522], [3.947, 5.738, 9.095], [5.308, 9.598, 5.984], [4.627, 8.132, 5.632], [0.841, 7.464, 6.736], [4.285, 0.281, 5.566], [6.845, 2.249, 10.476], [6.217, 10.393, 11.55], [10.216, 10.178, 11.474], [9.707, 1.181, 11.603], [4.343, 5.45, 5.88], [10.405, 6.628, 9.403], [5.558, 6.201, 11.422], [8.71, 4.036, 10.768], [1.57, 6.304, 12.633], [2.141, 3.953, 11.729], [2.849, 5.978, 10.23], [8.79, 8.206, 15.493], [1.712, 0.873, 5.501], [1.607, 7.842, 13.134], [8.301, 1.286, 12.43], [3.687, 3.107, 22.62], [8.884, 6.529, 20.479], [4.86, 1.478, 20.111], [8.888, 8.354, 24.575], [10.404, 9.478, 15.851], [10.185, 3.102, 24.203], [2.273, 8.355, 23.102], [4.937, 3.103, 24.204], [6.408, 10.103, 22.813], [1.254, 1.408, 18.704], [4.453, 7.489, 15.925], [8.937, 6.602, 22.617], [8.885, 9.968, 20.468], [8.888, 1.356, 24.575], [10.184, 6.602, 24.203], [10.186, 10.102, 24.204], [7.522, 1.353, 23.099], [8.517, 6.874, 17.179], [5.321, 9.352, 19.572], [3.762, 10.306, 20.466], [7.385, 3.357, 18.944], [8.937, 10.102, 22.618], [3.639, 8.356, 24.578], [4.929, 6.152, 14.398], [7.069, 5.303, 16.961], [3.638, 4.86, 24.579], [2.272, 4.856, 23.103], [3.576, 6.494, 20.421], [1.781, 10.134, 15.422], [0.829, 4.853, 24.625], [3.638, 1.356, 24.577], [8.888, 4.854, 24.576], [1.16, 6.605, 22.814], [10.153, 8.442, 17.573], [8.938, 3.103, 22.616], [6.081, 8.352, 24.623], [5.968, 4.494, 14.765], [6.41, 3.102, 22.814], [4.954, 4.752, 20.245], [4.936, 10.102, 24.204], [0.936, 4.741, 19.25], [7.794, 8.328, 21.002], [6.08, 1.353, 24.626], [9.794, 5.913, 18.492], [1.159, 3.103, 22.816], [1.159, 10.105, 22.815], [7.523, 4.853, 23.099], [8.131, 1.345, 20.981], [2.272, 1.354, 23.103], [3.78, 3.02, 20.536], [7.354, 6.436, 19.074], [7.522, 8.354, 23.1], [1.115, 8.622, 19.021], [8.058, 10.433, 18.629], [8.45, 2.919, 16.292], [3.687, 10.104, 22.619], [4.936, 6.602, 24.203], [6.408, 6.602, 22.812], [3.688, 6.606, 22.619], [1.981, 6.65, 19.077], [10.232, 8.059, 20.35], [0.83, 8.353, 24.627], [4.471, 6.516, 18.518], [2.49, 10.201, 18.875], [8.792, 3.213, 20.492], [8.977, 5.779, 15.415], [7.622, 4.833, 21.003], [0.83, 1.352, 24.627], [9.202, 6.103, 12.57], [6.08, 4.852, 24.625], [2.185, 8.099, 16.983], [10.268, 2.871, 19.108], [2.416, 4.955, 20.95], [3.404, 3.436, 16.486], [7.757, 4.338, 15.272], [2.314, 2.054, 17.015], [8.049, 8.672, 12.356], [8.312, 3.898, 13.48], [3.18, 6.52, 17.134], [2.943, 7.989, 14.052], [2.287, 3.148, 19.247], [6.599, 0.877, 16.91], [10.41, 0.69, 17.283], [2.097, 4.832, 17.343], [4.819, 3.755, 17.65], [3.486, 5.262, 15.539], [4.49, 9.872, 16.923], [6.134, 9.751, 17.931], [3.44, 9.348, 15.437], [6.964, 8.278, 17.317], [8.468, 1.14, 16.97], [8.841, 0.222, 15.433], [2.439, 1.356, 21.014], [6.329, 4.835, 18.793], [3.874, 2.626, 14.802], [2.769, 8.367, 20.853], [8.557, 7.478, 13.75], [10.164, 4.859, 20.802], [0.189, 10.453, 19.786], [6.824, 6.996, 14.135]]}, "structure_after_r2SCAN": {"cell_angstrom": [10.5, 10.5, 30.0], "elements": "O Si O Si O O O O O O Si O Si O O O O Si O Si O O O Si O O Si O O O O Si Si Si O O Si O Si O O O O O O O Si Si Si O Si O Si Si O Si O O O O Si O Si Si O O O O O O Si O O Hf O O Hf Hf Hf Hf O Hf O O Hf O Hf Hf Hf Hf O Hf O O O Hf O O Hf Hf O O O O O O O O O O O Hf Hf O O O O O Hf O Hf Hf O Hf Hf O O O Hf O O O O O O O Hf O O O O O O O O Ta Ta O O O Ta O O O O O O O O Nb Nb O Ta O O Nb O O Nb O O O", "tags": "0111001110100100101001000110011000001110001100011101000001111011111110112112122221121222211112211221122221221212112122212112111222211211111212111111111111111111111111111111", "positions_angstrom": [[3.092, 1.121, 7.739], [0.806, 9.246, 10.628], [5.377, 5.792, 9.823], [6.865, 8.93, 11.265], [2.183, 6.984, 5.948], [3.866, 6.94, 7.988], [1.903, 2.05, 9.922], [10.288, 8.085, 10.105], [3.114, 1.618, 12.345], [9.058, 6.115, 8.657], [4.266, 1.595, 13.504], [5.565, 9.463, 7.581], [1.804, 0.98, 8.704], [0.414, 5.499, 10.412], [3.583, 2.873, 5.925], [0.832, 9.074, 6.586], [9.42, 1.577, 10.062], [8.568, 6.41, 7.147], [1.674, 10.035, 9.512], [7.041, 9.083, 8.142], [3.903, 4.361, 8.222], [1.862, 8.628, 11.68], [1.005, 6.893, 8.259], [4.42, 4.039, 6.708], [9.868, 6.897, 6.257], [5.773, 7.783, 11.507], [6.793, 1.362, 11.837], [9.535, 0.22, 5.578], [8.294, 2.97, 8.208], [0.461, 2.04, 12.189], [5.717, 2.001, 12.862], [8.001, 0.454, 6.111], [0.483, 0.132, 6.313], [3.167, 1.306, 6.134], [6.786, 10.088, 5.373], [8.024, 4.979, 6.524], [1.778, 5.41, 11.279], [6.95, 5.364, 11.726], [8.4, 4.787, 12.048], [7.524, 7.674, 7.388], [7.779, 2.079, 5.932], [0.487, 0.898, 7.76], [7.278, 8.89, 9.707], [0.342, 8.196, 13.906], [7.997, 10.326, 7.64], [5.934, 3.531, 6.914], [3.774, 6.914, 6.344], [8.317, 2.728, 9.8], [1.921, 2.359, 11.53], [4.358, 0.069, 14.1], [7.532, 3.424, 6.856], [4.519, 5.792, 12.462], [3.947, 5.738, 9.095], [5.308, 9.598, 5.984], [4.627, 8.132, 5.632], [0.841, 7.464, 6.736], [4.285, 0.281, 5.566], [6.894, 2.22, 10.443], [6.234, 10.375, 11.551], [10.32, 10.16, 11.517], [9.746, 1.145, 11.593], [4.343, 5.45, 5.88], [10.404, 6.633, 9.398], [5.63, 6.173, 11.363], [8.82, 3.966, 10.73], [1.627, 6.236, 12.645], [2.163, 3.926, 11.704], [2.869, 5.971, 10.237], [8.865, 8.231, 15.392], [1.712, 0.873, 5.501], [1.695, 7.794, 13.056], [8.333, 1.246, 12.402], [3.75, 3.111, 22.435], [8.969, 6.543, 20.309], [4.934, 1.481, 19.95], [8.95, 8.358, 24.389], [10.54, 9.452, 15.736], [10.247, 3.107, 24.017], [2.336, 8.359, 22.916], [4.999, 3.107, 24.019], [6.471, 10.107, 22.627], [1.334, 1.405, 18.577], [4.517, 7.504, 15.822], [9.0, 6.606, 22.431], [8.942, 9.975, 20.293], [8.95, 1.36, 24.389], [10.247, 6.606, 24.017], [10.248, 10.106, 24.018], [7.584, 1.357, 22.914], [8.595, 6.892, 17.038], [5.403, 9.356, 19.41], [3.844, 10.305, 20.283], [7.45, 3.341, 18.776], [8.999, 10.106, 22.432], [3.701, 8.36, 24.392], [5.014, 6.14, 14.321], [7.148, 5.289, 16.872], [3.701, 4.864, 24.393], [2.335, 4.86, 22.918], [3.64, 6.5, 20.253], [1.882, 10.158, 15.238], [0.891, 4.857, 24.439], [3.701, 1.36, 24.392], [8.951, 4.859, 24.39], [1.222, 6.609, 22.628], [10.208, 8.423, 17.468], [9.001, 3.107, 22.431], [6.144, 8.356, 24.437], [6.028, 4.466, 14.7], [6.472, 3.107, 22.628], [5.025, 4.783, 20.147], [4.998, 10.106, 24.018], [0.998, 4.741, 19.099], [7.856, 8.334, 20.821], [6.143, 1.357, 24.44], [9.865, 5.916, 18.353], [1.222, 3.107, 22.63], [1.222, 10.109, 22.629], [7.585, 4.857, 22.914], [8.187, 1.346, 20.804], [2.334, 1.358, 22.918], [3.862, 3.029, 20.344], [7.429, 6.486, 18.934], [7.584, 8.358, 22.914], [1.182, 8.63, 18.902], [8.118, 10.44, 18.446], [8.563, 2.913, 16.165], [3.75, 10.108, 22.434], [4.998, 6.606, 24.017], [6.471, 6.607, 22.627], [3.75, 6.61, 22.433], [2.049, 6.659, 18.904], [10.306, 8.065, 20.226], [0.893, 8.358, 24.441], [4.524, 6.497, 18.368], [2.563, 10.195, 18.71], [8.856, 3.202, 20.303], [9.055, 5.789, 15.309], [7.66, 4.834, 20.789], [0.893, 1.356, 24.441], [9.288, 6.077, 12.499], [6.143, 4.856, 24.439], [2.21, 8.116, 16.799], [10.336, 2.862, 18.949], [2.473, 4.969, 20.774], [3.469, 3.426, 16.408], [7.823, 4.339, 15.187], [2.384, 2.024, 16.894], [8.099, 8.658, 12.305], [8.361, 3.889, 13.401], [3.21, 6.532, 16.998], [3.054, 7.976, 13.925], [2.355, 3.165, 19.084], [6.728, 0.807, 16.622], [10.512, 0.63, 17.159], [2.125, 4.83, 17.187], [4.856, 3.728, 17.616], [3.582, 5.254, 15.46], [4.551, 9.903, 16.804], [6.22, 9.753, 17.755], [3.527, 9.355, 15.305], [6.996, 8.264, 17.137], [8.578, 1.112, 16.763], [9.032, 0.227, 15.227], [2.508, 1.367, 20.822], [6.431, 4.854, 18.718], [3.936, 2.614, 14.727], [2.816, 8.377, 20.684], [8.654, 7.461, 13.668], [10.218, 4.851, 20.646], [0.262, 10.452, 19.667], [6.928, 6.924, 14.056]]}, "run_times": ["melt and quench of 2 cells with the learned potential PET-MAD, 64 runs (172 atoms): 2,566 to 5,999 s each on 4 vCPUs (AMD EPYC, Intel Xeon).", "r²SCAN relaxation, 128 runs (172 atoms): 135 to 1,030 s each on 16 vCPUs (AMD EPYC, Intel Xeon).", "HSE06 single point, 4 runs (172 atoms): 442 to 1,088 s each on 16 vCPUs (AMD EPYC, Intel Xeon)."]}